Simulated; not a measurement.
{"formula": "BeS", "space_group": "F-43m", "property": "barrier to an ion's migration", "of": {"ion": "Be", "charge": 2, "mechanism": "interstitial", "path": "the easiest"}, "method": {"name": "r²SCAN in a supercell, on paths from nudged elastic bands in the learned potential PET-MAD", "program": "The DFT code, with UPET 0.3.1 and ASE 3.30 for the paths", "known_error": "For insulators' own interstitials we have compared only four barriers with measurements, and plain r²SCAN was 0.2 to 0.4 eV too low for F in three fluorites, and 0.06 for Ag in AgBr."}, "notes": ["The barrier is the least energy, above the lowest form of one isolated interstitial, at which the hops that were found join into an endless path. The energy to make the interstitial, its binding to other defects, and zero-point motion are left out.", "The potential's own values and the hops' lengths come from structures that the learned potential PET-MAD relaxed and DFT didn't. The potential was trained on r²SCAN, and has no notion of charge.", "Within one search, any second potential only recalculates the energies, with no atom moved, and its figures aren't given here.", "Fixed settings of the search for hops, unless a run says otherwise: BFGS relaxes the defect's forms to 0.015 eV/Å or for 150 steps, whichever comes first. A band starts with 5 to 9 images between its ends, and has springs of 1 eV/Å² and the improved tangent. FIRE moves it to 0.3 eV/Å or for 25 steps, and then, with its top image climbing and looser limits for the others, to 0.04 eV/Å or for 80 steps. A band that passes a resting place is split there. A top image that hasn't settled is then moved on its own, by BFGS. A hop is given up if its ends relax to other places, if over 0.12 eV/Å is left on its top image, or if an atom jumps over 2.2 Å between images. In a larger cell BFGS relaxes each form and saddle to 0.01 eV/Å or for 110 steps, with a saddle kept from moving along its band. Any band still running 120 minutes into the search is stopped, and so is any relaxation at 180 minutes.", "Fixed settings of DFT's correction of a hop: it takes up to 10 quasi-Newton steps, which start from the potential's force constants and move no atom over 0.2 Å. They end once the next is predicted to change the energy by under 0.02 eV, or 0.06 after the last that is allowed, and that change is added. A saddle whose first forces reach 0.15 eV/Å (rms) is also tested by a step off it, if any step is left.", "The remaining notes are on the crystal's structure and ground state.", "The gap in r²SCAN is typically 20 to 30% too narrow, by our tests."], "caution": "Some of these results are doubtful; see the notes after them.", "values": {"barrier_eV": 0.82, "path_crosses_the_crystal": "in all three directions", "hops_calculated_in_DFT": [{"between": "form A and form B", "length_Å": 2.1, "direction": "along ⟨111⟩", "saddle_above_the_lowest_form_eV": 0.82}], "energy_above_the_lowest_form_eV": {"form A": 0.0, "form B": 0.79}, "neighbours_of_the_moving_ion": {"at_the_limiting_saddle": "3 S at 2.13 Å and 3 Be at 2.21 Å", "nearest_other_atom_there": "Be at 2.67 Å", "nearest_S_there_had_they_not_moved": "2.17 Å"}, "by_the_learned_potential_alone": {"barrier_without_size_correction_eV": null, "energies_along_the_limiting_hop_without_size_correction_eV": [0.0, 0.28, 0.72, 0.89, 0.9, 0.83, 0.78], "limiting_hop_bows_by_Å": 0.0}}, "structure": {"cell": {"a": 4.869}, "sites": [["Be", "4a", 0, 0, 0], ["S", "4c", 0.25, 0.25, 0.25]], "relaxed_in": "r²SCAN", "starting_structure": "a measured one from the Crystallography Open Database"}, "ground_state": {"method": "r²SCAN", "program": "dft", "energy_above_hull_meV_per_atom": 0, "magnetic_order": "none"}, "notes_on_the_results": {"notes": ["The supercell has 54 atoms and repeats every 10.3 Å, with the crystal's lattice held. The interstitial is made by adding Be²⁺, against a uniform background charge, so no polaron goes with it.", "As the potential relaxes it in this supercell, without DFT, the interstitial can rest in several forms. Form A is at (0.00, 0.00, 0.50), with 4 S at 2.08 Å and 6 Be at 2.55 Å. Form B, which is 0.78 eV higher, is at (0.25, 0.25, 0.75), with 6 S at 2.39 Å and 4 Be at 2.26 Å.", "For the lowest interstitial and the other form, DFT's energy is that of a structure which the potential relaxed and DFT didn't, since DFT's forces on it were already small.", "The barrier isn't corrected for the strain between the defect and its periodic copies, which is often worth 0.1 eV. The potential's correction, from a cell of 324 atoms (17.9 Å), wasn't applied, since its energies, on structures that it relaxed and DFT didn't, shift there against each other by up to 0.16 eV, which is more than strain would explain, so the cell's size may matter more than usual.", "On the potential's interstitial and saddle, r²SCAN found forces of 0.10 eV/Å (rms). Relaxing the saddle in r²SCAN moved atoms by up to 0.20 Å. That took 1 step for the saddle.", "The potential's own barrier has no value, since the interstitial's forms shift against each other by 0.16 eV between supercells of 54 and 324 atoms. Taken as they stand, its energies give 0.90 eV in this supercell.", "The search follows a limited number of forms and hops, and can miss a lower path. Of 2 candidate hops, 1 was followed to a saddle."]}, "run_times": {"this_property": ["The learned potential PET-MAD, relaxations and nudged elastic bands for an interstitial's hops (55 atoms, at least 1 path, minima and saddles relaxed again with 325 atoms): 74 s on 16 vCPUs (AMD EPYC).", "The learned potential PET-MAD, finite-difference Hessian to precondition DFT's steps, 3 runs (55 atoms): 35 to 38 s each on 4 vCPUs (AMD EPYC), summing to 1.8 min.", "r²SCAN single point, 4 runs (55 atoms, 1 k-point, charged cell): 9 to 13 s each on 4 vCPUs (Intel Xeon), summing to 47 s.", "Together these used 30 vCPU-minutes."]}}